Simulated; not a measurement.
{"formula": "Cu3Au", "space_group": "Pm-3m", "property": "the elastic constants, and the bulk, shear and Young's moduli", "method": {"name": "small strains, starting from the crystal as relaxed in r²SCAN+D3", "program": "our DFT code", "run_in": "r²SCAN+D3", "as_run": ["Our DFT code strained the relaxed crystal, in r²SCAN+D3."], "in_general": "The cell is strained slightly along each independent direction, its atoms are relaxed, and the elastic constants are read from the stresses, in the ground state's own method and magnetic order. The moduli are Hill's means for a dense polycrystal at 0 K. They say how a perfect crystal gives at first, and nothing of when it yields or breaks. Our DFT code, VASP or ABINIT gives the forces and stresses, and our own scripts fit the constants to them. Outside our DFT code they also relax the atoms, and they correct VASP's stress for its cutoff."}, "notes": ["Our DFT code strained the relaxed crystal, in r²SCAN+D3."], "structure": {"cell": {"a": 3.707}, "sites": [["Cu", "3c", 0, 0.5, 0.5], ["Au", "1a", 0, 0, 0]], "relaxed_in": "r²SCAN+D3", "starting_structure": "a measured one from the Crystallography Open Database"}, "values": {"bulk_modulus_in_GPa": 173, "shear_modulus_in_GPa": 57, "Young's_modulus_in_GPa": 154}, "notes_on_the_results": {"notes": ["Elastic constants in GPa (atoms relaxed under strains of about 2%): C₁₁ = 217, C₁₂ = 152, C₄₄ = 82.9.", "A polycrystal, by Hill's mean: bulk modulus 173 GPa, shear modulus 57.1 GPa, Young's modulus 154 GPa, Poisson's ratio 0.35."]}, "run_times": {"this_calculation": ["Our DFT code, r²SCAN+D3 relaxation in a fixed cell for the elastic constants, 2 runs (4 atoms, 20×20×20 k-mesh, 1 step): 17 to 19 s each on 16 vCPUs (AMD EPYC)."]}}